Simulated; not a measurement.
{"formula": "Tl2Au2UTe4", "space_group": "C2/m", "property": "magnetic ordering temperature, exchange couplings and magnons", "method": {"name": "r²SCAN+rVV10 fit to collinear orders' energies, with a classical Monte Carlo", "program": "The DFT code and UppASD 6.0.2", "known_error": "Our tests had too few crystals with such spins to give its error."}, "notes": ["The couplings are from the energies of collinear orders, with the relaxed crystal held. 14 runs were made, in cells of up to 36 atoms. The k-meshes have 18 to 48 points.", "The Curie–Weiss temperature is much rougher than an ordering temperature, and can have the wrong sign where couplings compete.", "With the same couplings, quantum spins S would have mean-field and Curie–Weiss temperatures (S + 1)/S times as large as these classical ones.", "The remaining notes are on the crystal's structure and ground state.", "A partly filled 5f shell has several states in r²SCAN, and a calculation can end in one that is up to 0.1 eV per atom above the lowest, with another gap and another ranking of the magnetic orders.", "The ground state's moments on uranium are the spins alone, without the orbital moments that spin–orbit coupling brings. The real moments on uranium, and their order, may be quite different, or they may vanish.", "Without spin–orbit coupling, a narrow gap in r²SCAN+rVV10 of a compound of Sb, Te, Hg or Tl can be too wide as well as too narrow.", "r²SCAN+rVV10 can choose the wrong magnetic order, or give one to a crystal that really has none."], "caution": "Some of these results are doubtful; see the notes after them.", "values": {"neel_temperature_K": null}, "structure": {"cell": {"a": 15.63, "b": 4.353, "c": 8.515, "beta": 110.16}, "sites": [["Tl", "4i", 0.1322, 0, 0.5822], ["Au", "4i", 0.3189, 0, 0.0062], ["U", "2a", 0, 0, 0], ["Te", "4i", 0.202, 0, 0.2136], ["Te", "4i", 0.4873, 0, 0.2507]], "relaxed_in": "r²SCAN+rVV10", "starting_structure": "a calculated one from the Alexandria database"}, "ground_state": {"method": "r²SCAN+rVV10", "program": "dft", "energy_above_hull_meV_per_atom": 12, "magnetic_order": "antiferromagnetic"}, "notes_on_the_results": {"notes": ["The fit is too poor for any of the figures below to be given as a value. Such a misfit comes from couplings of more than two spins, from orbitals that are filled differently in different orders, or from longer couplings than could be fitted.", "They are fitted to E = −Σ J e·e over pairs of unit vectors, so a positive J favours parallel spins. There are 4 couplings, out to 8.7 Å, which take in those of longer bonds. Of the couplings, 1 is too small to tell from none, and taken as none. The fit misses the energies by 0.77 meV per spin, where those energies span 7.7 meV per spin. The spins are U 2.0 μB, by the orders' net moments. Spin–orbit coupling is left out, and the functional describes the f moments of U badly, so what follows may be far from the truth.", "The chief couplings in meV, each with the first atom's number of such neighbours and how their spins lie: U–U +1.40 (2 at 4.35 Å, parallel), −1.56 (4 at 8.11 Å, opposed), +2.03 (2 at 8.71 Å, parallel).", "All of one atom's couplings add up to: U +13.1 meV. In such a sum each counts as positive where it favours this order. In the model, parallel spins lie 6.3 meV per spin above this order, with the structure held.", "In the model this order is stable against every small turn, so no spiral, canting or other order lies lower.", "In a classical Monte Carlo (UppASD) it orders at 29 K, against 51 K in mean field. In one direction its order has next to no stiffness, since its layers or chains are hardly coupled or since couplings cancel, and a lone layer or chain of such spins never quite orders. So the Monte Carlo's figure is only an estimate: the temperature at which the order spreads across the finite sample that was simulated, or across one of its layers. Whether and where the real crystal orders would depend on its anisotropy and on quantum fluctuations, which are left out. The Curie–Weiss temperature is +2.4 K for these classical spins.", "Magnons, by UppASD's linear spin-wave theory without anisotropy: their band is 17 meV wide, and long waves travel at 7.5 km/s in the fastest direction. The long waves' speed in the slowest direction couldn't be settled. But the long waves depend too much on distant couplings for that to be given as a value.", "The remaining notes are on the crystal's structure and ground state.", "Relaxing the crystal in its magnetic order failed or led to another order, so its structure is not its own minimum.", "The ground state's band edges weren't searched for again with spin–orbit coupling, so its gap with that may be too wide."]}, "run_times": {"this_property": ["r²SCAN+rVV10 single point, 14 runs (spin-polarised): from 25 s (18 atoms, 48 k-points) to 2.8 min (36 atoms, 18 k-points) on 16 vCPUs (Intel Xeon), summing to 16 min.", "UppASD, classical Heisenberg Monte Carlo temperature scan with the model's ground state and spin waves (2 spins and 8 couplings per cell, supercells of some thousands of spins): 23 s on 16 vCPUs (AMD EPYC).", "Together these used 4.4 vCPU-hours."]}}